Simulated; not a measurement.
{"formula": "Ta14WMo", "space_group": "P4/mmm", "property": "plasma frequency and Fermi velocity", "method": {"name": "r²SCAN", "program": "The DFT code and BoltzTraP2 26.3.1", "known_error": "In our tests on 28 metals, its plasma frequencies missed the measured ones by 13% in the median and were mostly too high, most of all in the magnets Fe and FeSn, at 1.7 and 2.6 times the measured."}, "notes": ["BoltzTraP2 interpolated the bands from 484 irreducible k-points. The sums over the Fermi surface are at 300 K, without spin–orbit coupling. The plasma frequency is Drude's, unscreened. All electrons are taken to have one mean free path λ, which isn't calculated. Correlations that make electrons heavier are left out."], "values": {"plasma_frequency_eV": 7.59, "rms_fermi_velocity_1e5_m_per_s": 5.94, "resistivity_times_mean_free_path_1e-16_ohm_m2": 5.3, "lowest_plasma_frequency_eV": 7.55, "highest_plasma_frequency_eV": 7.61, "resistivity_times_mean_free_path_along_best_axis_1e-16_ohm_m2": 5.27, "resistivity_times_mean_free_path_along_worst_axis_1e-16_ohm_m2": 5.35}, "structure": {"cell": {"a": 6.562, "c": 6.579}, "sites": [["Ta", "1a", 0, 0, 0], ["Ta", "1c", 0.5, 0.5, 0], ["Ta", "2e", 0, 0.5, 0.5], ["Ta", "2f", 0, 0.5, 0], ["Ta", "8r", 0.2504, 0.2504, 0.2556], ["W", "1b", 0, 0, 0.5], ["Mo", "1d", 0.5, 0.5, 0.5]], "relaxed_in": "r²SCAN", "starting_structure": "a calculated one from the Alexandria database"}, "ground_state": {"method": "r²SCAN", "program": "dft", "energy_above_hull_meV_per_atom": 24, "magnetic_order": "none"}, "notes_on_the_results": {"notes": ["The plasma frequency is 7.61 eV in the ab plane and 7.55 along c, with a root mean square of 7.59. On their own k-mesh, these sums have 1.11 states per eV and atom at the Fermi level.", "The resistivity times λ is 5.27 × 10⁻¹⁶ Ω m² in the ab plane and 5.35 along c, with a harmonic mean of 5.30."]}, "run_times": {"this_property": ["r²SCAN single point with band energies, 7 runs (16 atoms, 150 k-points): from 10 s (bands at 36 k-points) to 35 s (bands at 320 k-points) on 16 vCPUs (AMD EPYC), summing to 2.9 min.", "BoltzTraP2, band interpolation and Boltzmann transport, 4 runs (16 atoms, 18 bands): from 12 s (36 irreducible k-points) to 16 s (484 irreducible k-points) on 4 vCPUs (AMD EPYC), summing to 55 s.", "Together these used 50 vCPU-minutes."]}}